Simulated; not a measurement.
{"material": "amorphous Sc₀.₇Zr₀.₃O₁N₀.₄₃ on Ge", "family": "amorphous insulators on silicon, germanium and other cubic channels", "design": {"channel": "Ge", "host": "Sc", "guest": "Zr", "share": 0.3, "nitrogen": 0.3}, "what": "one cell of amorphous Sc₀.₇Zr₀.₃O₁N₀.₄₃", "formula": "Sc31Zr13N19O44", "method": "Quenched from the melt with the learned potential PET-MAD, which also gave the vibrations, and relaxed with its cell in r²SCAN (our DFT code). The gap with vibrations is from one snapshot, so its difference from the gap at rest is noisy. A gap is at Γ. It passes over one filled level for every 20 anions, and up to as many empty ones that are spread over fewer than ten atoms. The optical permittivity is from r²SCAN in VASP.", "check_against_measurements": {"summary": "This method failed its check, against internal photoemission from one group on 12 channels and photoemission from seven groups on silicon. Between channels, a change in the insulator's conduction edge over the channel's valence edge was 0.68 eV off (root mean square), where 0.5 was allowed and predicting no change gives 0.70. A change of insulator was 0.69 eV off for electrons, against 0.64, and 0.87 for holes, against 0.92. Without silica, both were about twice as far off as predicting no change. Against internal photoemission, the conduction edges of insulators other than silica lay 0.5 eV too low on silicon, on average, and 0.5 eV too high on germanium. Barriers for holes were 0.7 eV too high on average, and Al₂O₃'s and HfO₂'s on silicon 0.9 to 2.3 eV too high. Nine of the alloy channels weren't compared, SiGe among them. The channel's gap, which the barrier for electrons subtracts, is unchecked, as are the density, the permittivity and the bonds.", "properties": {}}, "caveats": ["By our own rule, a cell is partly crystallised if its cations' strongest Bragg peak is over half a perfect crystal's. Glassy ones have 0.15 to 0.4 of it, and some lie between.", "The hybrid's gaps of these glasses can miss those of real films by about 2 eV either way. Silica's is 9.9 eV against a measured 8.9 (Afanas'ev and Stesmans, 2000)."], "quench_ps": 13.8, "partly_crystallised": false, "density_g_cm3": 4.184, "optical_permittivity_zz": 5.121, "gap_ev": {"r2scan": 2.993, "hse06": 3.854, "dielectric_dependent_pbe0": 4.162, "dielectric_dependent_pbe0_with_vibrations": 4.005}, "cations": {"Sc": {"anions_around": 5.581, "median_bond_angstrom": 2.14}, "Zr": {"anions_around": 5.769, "median_bond_angstrom": 2.144}}, "largest_force_left_ev_angstrom": 0.048, "structure_from_learned_potential": {"lattice_angstrom": [[11.234, 0.0, 0.0], [0.0, 11.234, 0.0], [0.0, 0.0, 11.234]], "sites_fractional": [["O", 0.6853, 0.7877, 0.3015], ["Zr", 0.7575, 0.1382, 0.1083], ["O", 0.8915, 0.2527, 0.4644], ["N", 0.4728, 0.3582, 0.8261], ["N", 0.6409, 0.2863, 0.5491], ["O", 0.0807, 0.2606, 0.0018], ["Sc", 0.7902, 0.5155, 0.7678], ["Sc", 0.4777, 0.2767, 0.1622], ["Sc", 0.5191, 0.739, 0.2706], ["Sc", 0.6301, 0.3535, 0.9321], ["Sc", 0.8891, 0.6473, 0.012], ["Sc", 0.9989, 0.167, 0.3275], ["Sc", 0.6294, 0.9721, 0.6282], ["N", 0.6366, 0.0468, 0.4464], ["O", 0.8671, 0.1225, 0.9451], ["O", 0.1655, 0.0244, 0.9645], ["Sc", 0.1281, 0.8087, 0.7503], ["O", 0.5737, 0.416, 0.1007], ["O", 0.7305, 0.8345, 0.5515], ["Sc", 0.9213, 0.3176, 0.9141], ["O", 0.263, 0.6265, 0.4501], ["O", 0.167, 0.7139, 0.9175], ["Zr", 0.7614, 0.4416, 0.1749], ["Sc", 0.2382, 0.9204, 0.2822], ["O", 0.9198, 0.0044, 0.4026], ["O", 0.9938, 0.2438, 0.7479], ["N", 0.3172, 0.1818, 0.7627], ["Zr", 0.9713, 0.6508, 0.5868], ["N", 0.5167, 0.6091, 0.4143], ["Zr", 0.9121, 0.4454, 0.4129], ["Zr", 0.269, 0.2372, 0.3862], ["Sc", 0.1069, 0.4133, 0.126], ["O", 0.4846, 0.8827, 0.5447], ["Sc", 0.2841, 0.6309, 0.0544], ["O", 0.3515, 0.2153, 0.0342], ["N", 0.2181, 0.4739, 0.9878], ["N", 0.7601, 0.3161, 0.7979], ["N", 0.9781, 0.6084, 0.4119], ["Sc", 0.1831, 0.1476, 0.0965], ["O", 0.4268, 0.9442, 0.9236], ["Zr", 0.0356, 0.0659, 0.8474], ["N", 0.7451, 0.6051, 0.115], ["Zr", 0.4764, 0.2595, 0.6608], ["Sc", 0.4529, 0.0127, 0.4129], ["O", 0.09, 0.8378, 0.3568], ["O", 0.9454, 0.4532, 0.2128], ["Zr", 0.2619, 0.52, 0.5984], ["N", 0.993, 0.89, 0.8611], ["Sc", 0.8467, 0.294, 0.6367], ["O", 0.2537, 0.9445, 0.4814], ["O", 0.1956, 0.5464, 0.2178], ["Sc", 0.5909, 0.7263, 0.5804], ["O", 0.9983, 0.8316, 0.6129], ["O", 0.4261, 0.6045, 0.1721], ["Sc", 0.1485, 0.2432, 0.6526], ["N", 0.9778, 0.7618, 0.1337], ["O", 0.2262, 0.7914, 0.1504], ["O", 0.39, 0.3554, 0.3037], ["O", 0.5624, 0.7743, 0.0953], ["N", 0.9416, 0.5037, 0.9], ["N", 0.1145, 0.0455, 0.6816], ["Sc", 0.7283, 0.8085, 0.1228], ["N", 0.8826, 0.4671, 0.5958], ["N", 0.7902, 0.9761, 0.1818], ["O", 0.4068, 0.8642, 0.3205], ["O", 0.6394, 0.5592, 0.644], ["O", 0.6173, 0.2071, 0.2396], ["Sc", 0.1165, 0.5412, 0.8491], ["Sc", 0.295, 0.3361, 0.8876], ["Sc", 0.4322, 0.8017, 0.8208], ["Sc", 0.3568, 0.5344, 0.3196], ["N", 0.1293, 0.6284, 0.6746], ["O", 0.7335, 0.4313, 0.3609], ["Sc", 0.2922, 0.0256, 0.6548], ["Zr", 0.9603, 0.9159, 0.2364], ["O", 0.5972, 0.8185, 0.7427], ["Sc", 0.4985, 0.5343, 0.7729], ["O", 0.5558, 0.1036, 0.7406], ["Sc", 0.1123, 0.8513, 0.0205], ["O", 0.3337, 0.0979, 0.2833], ["O", 0.4352, 0.4244, 0.5873], ["O", 0.7901, 0.3268, 0.042], ["Sc", 0.0825, 0.6751, 0.277], ["Zr", 0.7115, 0.2073, 0.3988], ["O", 0.7837, 0.7823, 0.9443], ["Sc", 0.7506, 0.9178, 0.3949], ["O", 0.2035, 0.4067, 0.745], ["N", 0.2961, 0.8548, 0.7099], ["Zr", 0.5975, 0.4681, 0.4958], ["O", 0.1217, 0.1538, 0.4629], ["O", 0.7849, 0.0101, 0.7233], ["O", 0.382, 0.1575, 0.5211], ["O", 0.8469, 0.6787, 0.722], ["Sc", 0.3302, 0.784, 0.5396], ["O", 0.4281, 0.6406, 0.9149], ["O", 0.1425, 0.2716, 0.2459], ["O", 0.8451, 0.2198, 0.2485], ["Sc", 0.5655, 0.6046, 0.0396], ["Sc", 0.0677, 0.9662, 0.5132], ["Sc", 0.7226, 0.1365, 0.8331], ["N", 0.0885, 0.0289, 0.2], ["N", 0.6094, 0.1619, 0.9833], ["O", 0.4072, 0.6489, 0.6581], ["Zr", 0.4458, 0.1105, 0.9033], ["O", 0.6452, 0.5329, 0.8829], ["O", 0.2052, 0.3689, 0.5084], ["Zr", 0.8321, 0.843, 0.7857]]}, "structure_after_r2scan": {"lattice_angstrom": [[11.054, -0.131, -0.013], [-0.131, 11.425, 0.149], [-0.013, 0.149, 11.158]], "sites_fractional": [["O", 0.6904, 0.7876, 0.3078], ["Zr", 0.7532, 0.1353, 0.1134], ["O", 0.8952, 0.2549, 0.4673], ["N", 0.4712, 0.3598, 0.825], ["N", 0.6422, 0.29, 0.5521], ["O", 0.0798, 0.2732, 0.0062], ["Sc", 0.7925, 0.5117, 0.7674], ["Sc", 0.4696, 0.2678, 0.1696], ["Sc", 0.5202, 0.7458, 0.2679], ["Sc", 0.6262, 0.352, 0.9367], ["Sc", 0.8902, 0.6485, 0.0022], ["Sc", 0.0014, 0.1672, 0.3314], ["Sc", 0.6279, 0.9727, 0.6312], ["N", 0.64, 0.0497, 0.453], ["O", 0.8623, 0.1226, 0.9508], ["O", 0.1436, 0.0283, 0.9637], ["Sc", 0.1227, 0.8046, 0.7488], ["O", 0.5708, 0.4132, 0.1037], ["O", 0.7352, 0.8392, 0.56], ["Sc", 0.9199, 0.3137, 0.9158], ["O", 0.2659, 0.6295, 0.4455], ["O", 0.1605, 0.7102, 0.9188], ["Zr", 0.7601, 0.4383, 0.1746], ["Sc", 0.2441, 0.9236, 0.2752], ["O", 0.923, 0.0028, 0.404], ["O", 0.9894, 0.2369, 0.7479], ["N", 0.3113, 0.1837, 0.7627], ["Zr", 0.9727, 0.6499, 0.5822], ["N", 0.5222, 0.6119, 0.4147], ["Zr", 0.9214, 0.4449, 0.4109], ["Zr", 0.2732, 0.2402, 0.389], ["Sc", 0.1077, 0.413, 0.1286], ["O", 0.4872, 0.8771, 0.5404], ["Sc", 0.2852, 0.6316, 0.0522], ["O", 0.3457, 0.2134, 0.0323], ["N", 0.2241, 0.4757, 0.986], ["N", 0.7568, 0.3139, 0.8009], ["N", 0.9817, 0.6088, 0.4072], ["Sc", 0.1743, 0.1524, 0.0911], ["O", 0.4134, 0.9429, 0.9203], ["Zr", 0.0142, 0.0522, 0.8375], ["N", 0.7516, 0.6011, 0.1151], ["Zr", 0.4771, 0.2632, 0.6621], ["Sc", 0.4531, 0.0177, 0.4124], ["O", 0.0966, 0.8386, 0.3553], ["O", 0.9469, 0.4445, 0.217], ["Zr", 0.2606, 0.519, 0.5939], ["N", 0.983, 0.8774, 0.8585], ["Sc", 0.8413, 0.2958, 0.6373], ["O", 0.2631, 0.9493, 0.4772], ["O", 0.1961, 0.5506, 0.2134], ["Sc", 0.5887, 0.726, 0.5731], ["O", 0.0054, 0.8263, 0.6028], ["O", 0.4296, 0.609, 0.1718], ["Sc", 0.1466, 0.2399, 0.6542], ["N", 0.9718, 0.7675, 0.1328], ["O", 0.2261, 0.7936, 0.1491], ["O", 0.3938, 0.3609, 0.3059], ["O", 0.5718, 0.7723, 0.0945], ["N", 0.9412, 0.4999, 0.902], ["N", 0.1119, 0.0399, 0.6802], ["Sc", 0.7413, 0.8028, 0.1272], ["N", 0.8814, 0.4676, 0.5947], ["N", 0.792, 0.9736, 0.1845], ["O", 0.4181, 0.8801, 0.3073], ["O", 0.6412, 0.5633, 0.6432], ["O", 0.6154, 0.2049, 0.2433], ["Sc", 0.1171, 0.5387, 0.8465], ["Sc", 0.2922, 0.3369, 0.8881], ["Sc", 0.4322, 0.8016, 0.8215], ["Sc", 0.3595, 0.5353, 0.3186], ["N", 0.1333, 0.6287, 0.6713], ["O", 0.737, 0.4272, 0.3607], ["Sc", 0.2921, 0.0271, 0.6574], ["Zr", 0.9644, 0.918, 0.2393], ["O", 0.6014, 0.8202, 0.7467], ["Sc", 0.4995, 0.5357, 0.7733], ["O", 0.5497, 0.1012, 0.7415], ["Sc", 0.1084, 0.85, 0.0155], ["O", 0.3495, 0.1157, 0.2806], ["O", 0.4359, 0.4265, 0.5861], ["O", 0.7888, 0.3222, 0.0459], ["Sc", 0.0893, 0.6807, 0.2728], ["Zr", 0.7124, 0.2111, 0.4019], ["O", 0.7737, 0.7732, 0.9416], ["Sc", 0.7506, 0.9228, 0.3959], ["O", 0.1994, 0.4068, 0.743], ["N", 0.2938, 0.8548, 0.7086], ["Zr", 0.603, 0.4714, 0.4955], ["O", 0.1251, 0.1545, 0.4672], ["O", 0.7868, 0.0109, 0.7321], ["O", 0.3842, 0.1595, 0.524], ["O", 0.8535, 0.674, 0.7252], ["Sc", 0.3254, 0.7841, 0.5437], ["O", 0.4317, 0.642, 0.9143], ["O", 0.1449, 0.2712, 0.2462], ["O", 0.8456, 0.2115, 0.2526], ["Sc", 0.5708, 0.6046, 0.0408], ["Sc", 0.0732, 0.9658, 0.5104], ["Sc", 0.7166, 0.1356, 0.8366], ["N", 0.0953, 0.0337, 0.2091], ["N", 0.6024, 0.1594, 0.9855], ["O", 0.4099, 0.6532, 0.6572], ["Zr", 0.4365, 0.1081, 0.9051], ["O", 0.6469, 0.5285, 0.8838], ["O", 0.2012, 0.3724, 0.5032], ["Zr", 0.8135, 0.8331, 0.7788]]}, "run_times": ["r²SCAN and HSE06 on the channel's crystal in our DFT code (8 atoms): 44 s on 16 vCPUs (Intel Xeon).", "melt, quench and vibrations of the glass with PET-MAD, 6 runs (107 atoms): 823 to 3,523 s each on 4 vCPUs (AMD EPYC, Intel Xeon).", "r²SCAN relaxation of the glass in our DFT code, 6 runs (107 atoms): 228 to 383 s each on 16 vCPUs (AMD EPYC, Intel Xeon).", "levels of the glass in our DFT code, once with HSE06 and twice with dielectric-dependent PBE0, 6 runs (107 atoms): 353 to 442 s each on 16 vCPUs (AMD EPYC, Intel Xeon).", "melt and quench of the insulator on the channel with PET-MAD, 10 runs (231 atoms): 633 to 2,137 s each on 16 vCPUs (AMD EPYC, Intel Xeon).", "r²SCAN relaxation of the stack in our DFT code, 10 runs (231 atoms): 334 to 1,111 s each on 16 vCPUs (AMD EPYC, Intel Xeon)."]}